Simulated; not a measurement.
{"property": "capture of carriers at a defect's level", "host": "α-quartz SiO₂", "formula": "SiO2", "space_group": "P3_221", "defect": "B on a site of Si next to C on a site of Si", "symbol": "B_Si–C_Si", "level": "(0/-1)", "method": "Every value is calculated by DFT, and not measured, in our plane-wave PAW DFT code. Each is under its method's name: the screened hybrid HSE06; DD-r²SCAN, which is r²SCAN with a share of 1/ε∞ = 0.417 of unscreened exact exchange; the middle-range hybrid HISS; or plain r²SCAN, whose gap is too narrow. The cell has 144 sites, on r²SCAN's lattice, with one mean-value k-point and smooth cutoffs centred on 510 eV (HSE06 and HISS) and 540 eV (DD-r²SCAN and r²SCAN). Each charge's start came from a search of many sites, shapes and spins in r²SCAN and HSE06, on an earlier build. HSE06 relaxed those starts. To find two states that a downhill path joins, one charge's structure is then given the other charge and relaxed. Each method relaxed both states at those spins, and followed each along the line through the minima, with closed shells kept unpolarised. Lower electronic states were searched for at both minima's structures, and not at the other points. The points take a looser SCF tolerance than the default, which moved a test's energy by under 0.2 meV. Where the carrier leaves its orbital on the defect, the difference of the two curves is extended as a straight line. Levels have Kumagai and Oba's correction (Phys. Rev. B 89, 195205), and count from that method's own band edges. The ions beyond the cell are added, as a second vibration that a point charge displaces, to the relaxation energies, Huang–Rhys factors, light, barriers and cross-sections. Cross-sections follow Alkauskas, Yan and Van de Walle (Phys. Rev. B 90, 075202), on each method's anharmonic curves. All take HSE06's electron–phonon coupling with the bands within 26 meV of the edge, uncorrected for the cell's charge, and a point charge's Sommerfeld factor at HSE06's harmonic mean mass. That analysis is by our own code. There is no spin–orbit coupling, dispersion term, vibrational entropy or narrowing of the gap by vibrations.", "lab_check": {"result": "This kind missed most of the marks that were set before it was compared with measurements. Only its levels passed. The figures are HSE06's, mostly for Si, Ge and GaN, and no gate oxide or silicon nitride was checked.", "levels": "Passed in HSE06 and DD-r²SCAN, and missed in the other two. 55 of 57 were found, and missed by 0.13 eV on average (10% of the gap), and by up to 0.67. DD-r²SCAN's missed by 0.13, HISS's by 0.18 and r²SCAN's by 0.28. Differences within a host missed by 0.14 eV, which is 90% of their mean size, though those over 0.2 eV had the right sign in 93% of pairs. The only three in oxides (Ga₂O₃ and ZnO) were all about 0.4 eV too shallow (34 to 71% of their depth). HSE06's gaps of GaN and AlN are 8% too narrow, and the other hybrids' 5 to 16% too wide. Oxides' gaps may be further off.", "relaxation_energies": "Missed. 20 were too large by 0.17 eV on average (53% of the measured mean), as an offset and not a factor, and the other hybrids' were larger still. In GaN about 0.07 eV of that comes from how the measured ones are defined. Changes within a host were good to 28%, and those over 0.1 eV had the right sign in 96% of pairs. Ten phonon energies were 37% too low, largely as they leave out the ions beyond the cell.", "light": "Missed. All 16 energies were too low, by 0.45 eV on average (17%; DD-r²SCAN's missed by 12% and HISS's by 11%) and by up to 1.3 in ZnO, though changes over 0.2 eV within a host all had the right sign. Ten widths in GaN were within 11% on average, but their order was unreliable.", "cross_sections": "Missed badly. 30 of 44 got a value. The 16 that release under three times their relaxation energy were off by a median factor of 10, and by up to 10⁵. The other 14 were off by a median factor of about 6,000, and by up to 10¹⁰ or more, nearly all too low, as were all 7 at attractive centres.", "barriers": "Missed. The cross-sections' own had a value for only 11, which missed by 0.02 eV on average, or as much as their size. Of the 16 classical barriers on the curves, 8 were under 0.1 eV, and the rest were 0.12 to 2.3 eV. So a high barrier or a small cross-section here doesn't show that the real capture is slow."}, "known_error": "A random sample, of 69 levels of 25 defects, was repeated in HSE06 in a cell about twice as large, at one k-point. In gaps over 2 eV the levels moved by 0.3% of the gap on average, the relaxation energies by 1.5% of their mean and the barriers by 5% of theirs. In narrower gaps those were 1.3%, 7% and 27%, the last mostly in a few cases. Cross-sections typically moved under twofold, but at worst by over 10⁵ (in Ge). By the later, fuller set of those repeats, about one in nine distances between the minima, and one in seven Huang–Rhys factors, moved by 10% or more. Searching 26 crossings in all coordinates changed their barriers by about 20% of their mean, and lowered 5 by over 0.1 eV. In a small cell, VASP's HSE06 repeated 172 sums of the two relaxation energies to 0.3% of their mean in the wider gaps, and to 0.5% in the narrower. In one more it ended in another electronic state, and was 55% higher. A barrier that rests on an extended curve is rough. Searching 61 defects again, with three times the random moves, found a lower state at 7 of their 183 stable charges (4%).", "definitions": "Q is the mass-weighted distance along the straight line from the higher charge's minimum (x = 0) to the lower's (x = 1). A charge's relaxation energy is its energy at the other's structure above its own minimum. Its phonon energy is from the cell's curvature along Q about that minimum, and its Huang–Rhys factor counts the phonons in its relaxation. A barrier on the curves is the least classical energy at which the two states meet, with the carrier at its band's edge. Tunnelling or a crossing off the line can make a real activation energy far lower, and a repulsive centre's field adds to it. Marcus's is (released − λ)²/4λ, for the mean relaxation energy λ, where the two are within twofold. A capture is inverted if it releases more than the final charge's relaxation energy. Light's energies are vertical ones, between the level and that band's edge. They're given where they lie in the gap and both charges keep the carrier on the defect, and don't show that it glows. A width is at half height, for a Gaussian. It takes one vibration along the line for all those in the cell, and so is narrower than they would give wherever soft and stiff ones both take part. A cross-section is for direct capture by many phonons alone, into one final structure, and is the coefficient over √(3kT/m), with the density-of-states mass. It leaves out capture through excited or hydrogen-like states, other vibrations, Auger capture and light, so a real one can be far larger. The carrier is taken to be in its band, though many oxides trap holes by themselves. A host's atom between the sites, with an empty site beside it, has sometimes just swung aside by about 1 Å, with its bonds whole. A small v is a vacancy.", "notes_with_values_in_HSE06_unless_they_name_another_method": ["Some of these results are doubtful; see the notes after them."], "band_gap_eV": {"HSE06": 7.82, "DD-r²SCAN": 10.58, "HISS": 8.97, "r²SCAN": 6.61}, "level_above_valence_band_eV": {"HSE06": 2.97, "DD-r²SCAN": 4.96, "HISS": 3.68, "r²SCAN": 2.13}, "distance_between_the_minima_u½Å": {"HSE06": 6.62, "DD-r²SCAN": 7.13, "HISS": 6.79, "r²SCAN": 6.44}, "longest_move_of_an_atom_Å": {"HSE06": 0.75, "DD-r²SCAN": 0.78, "HISS": 0.76, "r²SCAN": 0.73}, "part_of_each_relaxation_energy_from_ions_beyond_the_cell_eV": 0.33, "states": [{"charge": 0, "net_spin_μB": 1, "structure_in_HSE06": "One B lies 0.63 Å from a 4-fold site of Si, with 3 O at 1.36 to 1.37 Å. One C lies on a 4-fold site of Si, with 4 O at 1.37 to 1.38 Å. Those two atoms are 3.89 Å apart.", "relaxation_energy_eV": {"HSE06": 2.11, "DD-r²SCAN": 2.81, "HISS": 2.58, "r²SCAN": 1.6}, "phonon_energy_meV": {"HSE06": 23, "DD-r²SCAN": 23, "HISS": 23, "r²SCAN": 23}, "Huang_Rhys_factor": {"HSE06": 79.0, "DD-r²SCAN": 110.0, "HISS": 99.0, "r²SCAN": 58.0}}, {"charge": -1, "net_spin_μB": 0, "structure_in_HSE06": "One B lies on a 4-fold site of Si, with 4 O at 1.46 to 1.54 Å. One C lies on a 4-fold site of Si, with 4 O at 1.33 to 1.43 Å. Those two atoms are 2.69 Å apart.", "relaxation_energy_eV": {"HSE06": 1.97, "DD-r²SCAN": 1.96, "HISS": 2.04, "r²SCAN": 1.83}, "phonon_energy_meV": {"HSE06": 46, "DD-r²SCAN": 45, "HISS": 47, "r²SCAN": 44}, "Huang_Rhys_factor": {"HSE06": 38.0, "DD-r²SCAN": 39.0, "HISS": 39.0, "r²SCAN": 37.0}}], "electron_capture": {"reaction": "B_Si–C_Si(0) + e⁻ → B_Si–C_Si(-1)", "centre": "neutral", "energy_released_eV": {"HSE06": 4.85, "DD-r²SCAN": 5.62, "HISS": 5.29, "r²SCAN": 4.48}, "barrier_on_the_curves_eV": {"HSE06": "over 2.5", "DD-r²SCAN": "over 2.5", "HISS": "over 2.5", "r²SCAN": "over 2.5"}, "Marcus's_barrier_eV": {"HSE06": 0.97, "DD-r²SCAN": 1.09, "HISS": 0.96, "r²SCAN": 1.11}, "emitted_light_eV": {"HSE06": 2.88, "DD-r²SCAN": 3.66, "HISS": 3.25, "r²SCAN": 2.65}, "its_width_at_0_K_eV": {"HSE06": 0.54, "DD-r²SCAN": 0.53, "HISS": 0.54, "r²SCAN": 0.54}, "absorbed_light_that_frees_the_carrier_eV": {"HSE06": 6.96, "DD-r²SCAN": 8.43, "HISS": 7.87, "r²SCAN": 6.08}, "direct_multiphonon_cross_section_at_300_K_cm²": {"HSE06": "under 1e-24", "DD-r²SCAN": "under 1e-24", "HISS": "under 1e-24", "r²SCAN": "under 1e-24"}, "in_HSE06": {"coupling_eV_per_u½Å": 0.0026, "coupling_taken_at": "B_Si–C_Si(0)", "Sommerfeld_factor_at_300_K": 1.0}}, "hole_capture": {"reaction": "B_Si–C_Si(-1) + h⁺ → B_Si–C_Si(0)", "centre": "attractive", "energy_released_eV": {"HSE06": 2.97, "DD-r²SCAN": 4.96, "HISS": 3.68, "r²SCAN": 2.13}, "barrier_rests_on_an_extended_curve_in": "HSE06, DD-r²SCAN, HISS and r²SCAN", "barrier_on_the_curves_eV": {"HISS": "0.3 to 0.5, by where the extension begins"}, "Marcus's_barrier_eV": {"HSE06": 0.11, "DD-r²SCAN": 0.7, "HISS": 0.2, "r²SCAN": 0.02}, "emitted_light_eV": {"HSE06": 0.86, "DD-r²SCAN": 2.15, "HISS": 1.11, "r²SCAN": 0.53}, "its_width_at_0_K_eV": {"DD-r²SCAN": 0.59}, "absorbed_light_that_frees_the_carrier_eV": {"HSE06": 4.94, "DD-r²SCAN": 6.92, "HISS": 5.72, "r²SCAN": 3.96}, "doubts_on_the_cross_section": "With the coupling at B_Si–C_Si(-1) instead, HSE06 gives 2.7e-15 cm², though that coupling may be another orbital's. A value over 1.0e-14 cm² passes what s-wave scattering allows at 300 K, so it only shows that the capture is very fast.", "direct_multiphonon_cross_section_at_300_K_cm²": {"HSE06": 5.4e-14, "DD-r²SCAN": 9e-21, "r²SCAN": 1.6e-13}, "its_range_among_the_hybrids_in_decades": 6.8, "in_HSE06": {"coupling_eV_per_u½Å": 0.012, "coupling_taken_at": "B_Si–C_Si(0)", "Sommerfeld_factor_at_300_K": 63.0, "coefficient_at_300_K_cm³_per_s": 3.1e-07, "cross_section_cm²": {"150 K": 9e-14, "450 K": 4.6e-14}, "its_activation_energy_near_300_K_eV": -0.01}}, "agreement_between_methods": {"the_level_lies": {"in the gap's lower half": "HSE06, DD-r²SCAN, HISS and r²SCAN"}, "the_lower_barrier_on_the_curves_is": {"the hole's": "HSE06, DD-r²SCAN and r²SCAN"}, "the_electron's_capture_is": {"inverted": "HSE06, DD-r²SCAN, HISS and r²SCAN"}, "the_hole's_capture_is": {"inverted": "HSE06, DD-r²SCAN, HISS and r²SCAN"}, "range_of_λ_among_the_hybrids_as_percent_of_its_mean": 15}, "atoms_in_HSE06": {"orbital_that_takes_the_carrier": "By Löwdin's projections at x = 0.43 and one k-point, which can make like atoms differ, it has 80% on O3 (mostly p) and 9% on O7 (mostly p), and 0% on the half of the atoms that is furthest from the defect.", "bonds_and_near_distances_that_change_most_Å_from_0_to_-1": ["O3–B1 2.708 → 1.544", "O5–B1 1.371 → 1.471", "O1–B1 1.359 → 1.458", "O2–B1 1.366 → 1.457", "O7–C1 1.383 → 1.434", "O3–C1 1.368 → 1.326"], "columns": "atom | place at x = 0, in Å from the defect's middle | move to x = 1, in Å | moments at x = 0 and 1, in μB | Bader charges likewise", "nearest_atoms": ["B1 | 0.83 -1.36 1.12 | -0.20 0.61 -0.38 | 0.00 0.00 | 2.45 2.46", "C1 | -0.83 1.36 -1.12 | 0.28 -0.28 0.27 | 0.03 0.00 | 2.32 2.29", "O1 | -0.24 -1.30 1.96 | -0.08 0.08 -0.22 | 0.01 0.00 | -1.66 -1.66", "O2 | 0.73 -2.03 -0.07 | 0.03 0.29 -0.26 | 0.00 0.00 | -1.65 -1.65", "O3 | 0.02 0.89 -0.16 | 0.16 -0.28 0.31 | 0.82 0.00 | -0.65 -1.36", "O4 | -1.66 0.40 -1.61 | 0.26 -0.23 0.17 | 0.01 0.00 | -1.42 -1.43", "O5 | 2.02 -0.82 1.51 | -0.11 0.32 -0.11 | 0.00 0.00 | -1.66 -1.65", "O6 | -1.62 2.37 -0.61 | 0.22 -0.23 0.19 | 0.02 0.00 | -1.42 -1.43", "O7 | 0.06 1.78 -2.10 | 0.22 -0.15 0.21 | 0.10 0.00 | -1.37 -1.41"]}, "curves_in_HSE06": {"columns": "x | Q in u½Å | the cell's energy in eV above its own minimum, of B_Si–C_Si(0) | of B_Si–C_Si(-1). Brackets mark a point that the curve leaves out, as one charge's electrons are changing their state there or before it, and a dash one that wasn't obtained.", "points": ["-0.90 | -5.97 | 2.611 | 5.866", "-0.67 | -4.45 | 1.411 | 4.312", "-0.45 | -2.97 | 0.611 | 3.139", "-0.23 | -1.50 | 0.151 | 2.268", "0.00 | 0.00 | 0.000 | 1.634", "0.14 | 0.95 | 0.057 | 1.332", "0.29 | 1.89 | 0.219 | 1.080", "0.43 | 2.84 | 0.472 | 0.850", "0.57 | 3.78 | 0.793 | 0.617", "0.71 | 4.73 | 1.149 | 0.369", "0.86 | 5.67 | 1.495 | 0.129", "1.00 | 6.62 | (1.778) | 0.000", "1.16 | 7.71 | (2.192) | 0.375", "1.20 | 7.94 | – | 0.617", "1.28 | 8.45 | – | 1.457", "1.34 | 8.88 | – | 2.679"]}, "host_crystal": {"primitive_cell_Å": ["4.9192 0.0000 0.0000", "-2.4596 4.2602 0.0000", "0.0000 0.0000 5.4160"], "supercell_matrix": [[-2, 1, 0], [-2, -3, 0], [2, 1, 2]], "nearest_image_Å": 13, "means_over_directions_in_r²SCAN": {"optical_permittivity": 2.4, "static_permittivity": 4.5, "mean_longitudinal_optical_phonon_meV": 124}, "masses_of_one_band_and_valley_in_HSE06": {"electron": {"density_of_states": 0.49, "harmonic_mean": 0.49}, "hole": {"density_of_states": 4.2, "harmonic_mean": 3.0}}}, "notes_on_the_results": {"notes_with_values_in_HSE06_unless_they_name_another_method": ["This B_Si–C_Si(0) lies 0.09 eV above the lowest that was found at that charge, and so is metastable. The level between the two charges' lowest states is at 3.07 eV from the valence band's edge.", "In the search for starts this pair at -1 lay above its separated parts at every Fermi level, so there it isn't bound, and would last only while they can't move.", "In HSE06, DD-r²SCAN, HISS and r²SCAN the bound on the electron's barrier holds only on this straight line. Two parabolas with the mean relaxation energy would cross at under half that height, so a bent path may be far lower.", "In HSE06 the carrier changes its orbital on the defect between the minima. The curves keep to one orbital, so barriers beyond that change are less sure.", "In HSE06, DD-r²SCAN, HISS and r²SCAN an atom moves by over 0.6 Å, so one straight vibration describes the change only roughly.", "In HISS the range of the hole's barrier includes an extension from a point at which two orbitals seem to mix, which tends to be too high.", "In HISS the curves leave out one or more points at or between the minima, from where the energy or slope breaks from their trend, so barriers beyond that are less sure.", "A level that involves a strongly relaxed state can depend on the cell. "]}, "run_times": ["HSE06 relaxation and search for lower electronic states in our DFT code, 4 runs (144 atoms): 22 to 38 s each on one H100.", "HSE06 in our DFT code: both charges' relaxations, the points of both curves, and the searches for lower electronic states (144 atoms): 152 s on one H100.", "HSE06 relaxation of the perfect supercell, and band edges in the primitive cell, in our DFT code (144 atoms): 15 s on one H200.", "HSE06 electron–phonon couplings with the band edges in our DFT code (144 atoms): 178 s on one H100.", "DD-r²SCAN in our DFT code: both charges' relaxations, the points of both curves, and the searches for lower electronic states (144 atoms): 281 s on one H100.", "DD-r²SCAN relaxation of the perfect supercell, and band edges in the primitive cell, in our DFT code (144 atoms): 14 s on one H200.", "HISS in our DFT code: both charges' relaxations, the points of both curves, and the searches for lower electronic states (144 atoms): 294 s on one H100.", "HISS relaxation of the perfect supercell, and band edges in the primitive cell, in our DFT code (144 atoms): 24 s on one H200.", "r²SCAN in our DFT code: both charges' relaxations, the points of both curves, and the searches for lower electronic states (144 atoms): 678 s on 32 vCPUs (AMD EPYC 9755).", "r²SCAN relaxation of the perfect supercell, and band edges in the primitive cell, in our DFT code (144 atoms): 10 s on 32 vCPUs (AMD EPYC)."]}